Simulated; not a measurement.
{"formula": "BaSc2F8", "space_group": "C2/m", "property": "refractive index and optical absorption", "method": {"name": "r²SCAN by independent particles, moved to HSE06's gap, without excitons, local fields, phonons or spin–orbit coupling", "program": "dft", "known_error": "In our tests on 54 crystals with direct gaps over 1.2 eV, it missed the refractive index measured below the gap by 3% on average, while Abbe numbers were about a quarter too high, and absorption near the edge was often only half the measured."}, "notes": ["The onsets rest on HSE06's gap, which is too narrow in such halides, and leave out excitons, which lower a real edge and so take back part of that error. In our tests on five, that gap lay from 1.5 eV under the measured edge of absorption to 0.3 above it.", "Coordinates of k are in the reciprocal axes of the conventional cell.", "The remaining notes are on the crystal's structure and ground state.", "The gap of a halide in r²SCAN is typically 25 to 35% too narrow, by our tests."], "structure": {"cell": {"a": 6.61, "b": 10.093, "c": 4.097, "beta": 98.14}, "sites": [["Ba", "2a", 0, 0, 0], ["Sc", "4h", 0, 0.3265, 0.5], ["F", "4g", 0, 0.2697, 0], ["F", "4i", 0.4043, 0, 0.2348], ["F", "8j", 0.1893, 0.1429, 0.5566]], "relaxed_in": "r²SCAN", "starting_structure": "a calculated one from the Alexandria database"}, "values": {"refractive_index_at_long_wavelengths": 1.59, "electronic_permittivity": 2.53, "refractive_index_at_589_nm": 1.6, "refractive_index_at_589_nm_by_polarisation": {"at 34° from c": 1.59, "at 26° from a": 1.6, "along b": 1.61}, "birefringence_at_long_wavelengths": 0.023, "birefringence_at_589_nm": 0.024, "abbe_number": 82, "onset_of_direct_absorption_at_1_per_μm_eV": 8.23, "onset_above_band_gap_eV": 0.2, "onset_of_direct_absorption_at_10_per_μm_eV": 8.69, "direct_absorption_at_589_nm_per_μm": 0, "efficiency_of_an_ideal_solar_cell_0.5_μm_thick_by_direct_absorption_percent": 0.0}, "ground_state": {"method": "r²SCAN", "program": "dft", "energy_above_hull_meV_per_atom": 16, "magnetic_order": "none"}, "notes_on_the_results": {"notes": ["Every transition is moved up by 1.85 eV, which makes the least direct gap 8.06 eV, as in HSE06. The band gap in HSE06 is 8.03 eV, and without phonons nothing is absorbed between the two.", "The transition across r²SCAN's least direct gap, at the zone-boundary point k = (0, 1, 0), is forbidden or nearly so: its Kane energy 2|p|²/m is under 0.01 eV. The first transition at that point whose mean Kane energy is 1 eV or more lies 1.65 eV higher.", "Some polarisation reaches 1 per μm at 8.13 eV, and at 8.62 eV all of them do, a spread of 0.49 eV. The first polarisation lies at 27° from c and the last at 27° from a, 28° apart. In between, the strongest absorption falls back to 1.5 per μm, at 8.42 eV.", "Up to 15 eV, the mean ε₂, smoothed, has a peak of 4.0 at 10.8 eV."]}, "run_times": {"this_property": ["HSE06 single point with band energies (11 atoms, 36 k-points, bands at 5 k-points): 11 s on 16 vCPUs (AMD EPYC).", "r²SCAN single point with independent-particle optics, 2 runs (11 atoms, 144 k-points): 17 s (1 k-point for the optics, 37 empty bands) and 5.1 min (48 empty bands) on 4 vCPUs (AMD EPYC).", "Together these used 25 vCPU-minutes."]}}